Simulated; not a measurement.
{"film": "amorphous In–Ga–Zn oxide (In:Ga:Zn = 3:1:1)", "defect": "one H in an oxygen vacancy", "method": "Plane-wave PAW DFT in VASP 6.6.1, with the potentials In_d, Ga_d_GW, Zn, O and H, at 450 eV, in a periodic amorphous cell of about 72 metal atoms, made self-consistent at the one k-point (¼, ¼, ¼). Each run begins with a rough one in PBEsol, which in a charged cell gives a BRMIX warning, as it starts from neutral atoms. Every run is a single point at a structure that r²SCAN relaxed in our DFT code, in a cell that a learned potential had quenched. A defect's structure is a minimum from a search about one site. It needn't be the lowest there, nor its charge the stable one. The cell has one defect for about 100 O, and a uniform background cancels any charge. Its O are matched to the perfect film's by the least movement, which also names any vacant site, and a distance from the defect is from the nearest of that site and its H. r²SCAN and LAK are meta-GGAs, and HSE06 is a screened hybrid. A shift is a core electron's binding energy, as XPS sees it, less its element's mean in the perfect cell. An initial-state shift has no hole, and is that of the depth of r²SCAN's 1s level, for the metals too. A shift with the hole comes from the cost in total energy of taking an electron from one atom's O 1s, In 3d, Ga 2p or Zn 2p shell and out of the cell, while the valence electrons relax, without spin, and the atoms and the other core electrons are held. That cost less the 1s level's depth is set against its mean over eight O, or two atoms of that metal, drawn at random from the perfect cell, and the difference is added to the initial-state shift. A defect's cell is aligned with the perfect one on the levels of the half of the atoms that lie furthest from the defect. The atoms described are any hydroxyl's O, the nearest metal to any H on metal and, where electrons are trapped, the nearby metal or pair of metals whose spheres gain most s electrons in r²SCAN. Beside an H, those must also match the metals that hold the electrons in our DFT code. If that leaves no O or no metal, the most changed one is added, which is that within 4 Å whose 1s level the defect moves most, up or down. In, Ga and Zn count as bonded to O within 2.65, 2.35 and 2.5 Å, and to H within 2.45, 2.2 and 2.25, and H to O within 1.3.", "film's_making": "The film is modelled by 8 cubic, periodic and stoichiometric cells of 168 atoms, with no surface and no hydrogen of their own. A learned potential cooled each from a melt, at 10 K/ps from 1,900 to 700 K, at no pressure. r²SCAN relaxed the cells to zero pressure, though a cube keeps a shear stress of about 1 GPa, and aged them: it put a vacancy (neutral, and +2) or a proton at each O, or a hydride beside each metal atom, relaxed, undid that and relaxed again, and kept any form that was over 0.04 eV lower with no O–O or metal–metal bond. A wider search can still find lower ones. A sputtered or ALD film isn't made so, and its structure may differ.", "known_errors": "An initial-state shift can have the wrong sign beside a defect: in our first 450 or so defects, r²SCAN's hole added 0.4 to 1.0 eV at a hydroxyl, and took 0.3 to 1.0 eV from a metal with trapped electrons, 0.2 ± 0.1 from a hydride's metal and 0.1 ± 0.2 from an O beside a vacancy. Beside a charged defect that was alone, with no free carriers, the shifts would be roughly 0.2 eV higher for each positive charge and lower for each negative one, which can be 100% of them, and that isn't added. The few drawn atoms leave the zero of the shifts with a hole unsure by about 0.04 eV, or 8% of a shift of 0.5 eV. In five defects' cells, a cutoff of 600 eV or four k-points moved r²SCAN's shifts by at most 0.01 eV, or 2% of their mean size. Between gases, such shifts were within about 5% of those of PySCF with all electrons, though each metal had only two or three gases. No larger cell was tried, and no second code has repeated a film.", "lab_check": "Against hydroxyls' measured O 1s shifts in eight crystalline hydroxides and oxyhydroxides, r²SCAN's were 14% (0.16 eV) off on average, mostly too small, which passes our bar of 25%. LAK's and HSE06's were 12% off. In amorphous InGaZnO₄, ZnGa₂O₄ and ZnAl₂O₄, seven separations of O 1s from a metal's line, less the same in that metal's own oxide, were 92% (0.23 eV) off in r²SCAN, which misses that bar, though the sources themselves scatter by 0.1 to 0.3 eV. The shifts of metal–metal bonds in GaSe and InSe had the right sign and were 33% too small, but are too few for a test. No shift at a vacancy or a hydride was checked.", "series": "XPS shifts: single H atoms in oxygen vacancies in amorphous In–Ga–Zn oxide (In:Ga:Zn = 3:1:1)", "cell": {"name": "cell 7, site 113", "atoms_with_no_defect": "In42 Ga14 Zn14 O98", "side_Å": 12.91, "film's_density_g/cm³": 6.27}, "charge": "−1", "hydrogen_is": "H on metal", "metals_about_the_vacant_site_in_the_perfect_film": "In2Ga", "atoms_within_4_Å_of_the_defect_or_described_below,_by_their_numbers_in_this_cell,_xyz_in_Å": "the vacant site: 0.75 0.05 0.51; H 167: 0.00 0.00 0.00; In 36: -0.32 1.69 0.17; O 117: 2.62 -0.13 0.66; Ga 48: 2.18 -0.07 -1.21; In 2: 1.35 -0.69 2.61; O 121: -1.17 -2.11 -0.53; O 87: 0.43 1.25 2.68; O 160: 1.36 1.62 -1.69; Ga 52: -0.61 -1.77 -2.23; O 132: -0.01 -2.31 2.20; O 75: 1.26 -1.43 -2.35; O 135: 1.95 -2.73 0.01; O 109: -2.12 1.99 1.10; O 155: 0.92 3.34 0.79; O 120: -1.41 -0.34 -3.05; In 6: 2.13 2.48 2.51; Zn 61: -1.82 -1.76 2.36; O 107: -1.52 2.79 -1.59; In 38: 0.17 -3.66 0.47; O 100: 3.27 0.73 3.14; In 3: 3.61 -2.24 1.11; O 79: -1.99 -0.07 3.37; O 146: 2.84 -2.07 3.12; In 37: 4.59 -0.69 -2.15", "about_this_form": ["A wider search in r²SCAN has since found a lower form at this site and charge.", "Its H is bonded as at charge +1, and metals nearby trap the two further electrons. Except in Ga-rich films with no In, such forms nearly always lie over their site's form at +1 in HSE06, even with the Fermi level at the conduction edge."], "atoms": [{"line": "O 1s of atom 87", "is": "the most changed O within 4 Å", "neighbours_(and_how_many_O_each_metal_has)": "Ga at 1.92 Å (5 O), In at 2.10 Å (5 O), In at 2.15 Å (6 O)", "from_the_defect_Å": 2.5, "in_the_perfect_film": "Ga at 1.85 Å (5 O), In at 2.09 Å (5 O), In at 2.21 Å (6 O)", "moved_from_there_Å": 0.22, "initial-state_shift_in_r²SCAN_eV": 0.49, "of_which_the_change_from_the_perfect_film_eV": 0.64, "shift_with_the_hole_eV": {"r²SCAN": 0.39, "LAK": 0.38, "HSE06": 0.43}}, {"line": "In 3d of atom 36", "is": "the nearest metal to an H on metal", "neighbours": "O at 2.04, 2.16, 2.39 and 2.51 Å; H at 1.73 Å; nearest metal In at 3.19 Å", "from_the_defect_Å": 1.73, "in_the_perfect_film": "O at 2.03, 2.07, 2.15, 2.31 and 2.35 Å; nearest metal Ga at 3.04 Å", "moved_from_there_Å": 0.12, "initial-state_shift_in_r²SCAN_eV": 0.38, "of_which_the_change_from_the_perfect_film_eV": 0.06, "shift_with_the_hole_eV": {"r²SCAN": 0.26, "LAK": 0.24, "HSE06": 0.26}}, {"line": "In 3d of atom 37", "is": "a metal with a share of the trapped electrons", "neighbours": "O at 2.16, 2.17, 2.30 and 2.36 Å; nearest metal Ga at 2.66 Å", "from_the_defect_Å": 4.73, "in_the_perfect_film": "O at 2.06, 2.09, 2.12, 2.22 and 2.41 Å; nearest metal Zn at 3.06 Å", "moved_from_there_Å": 0.29, "s_electrons_gained_in_r²SCAN": 0.16, "initial-state_shift_in_r²SCAN_eV": 0.34, "of_which_the_change_from_the_perfect_film_eV": -0.17, "shift_with_the_hole_eV": {"r²SCAN": -0.13, "LAK": -0.13, "HSE06": -0.18}}, {"line": "Ga 2p of atom 48", "is": "a metal with a share of the trapped electrons", "neighbours": "O at 1.93, 1.94 and 2.00 Å; nearest metal In at 2.66 Å", "from_the_defect_Å": 2.24, "in_the_perfect_film": "O at 1.83, 1.83, 1.90 and 1.99 Å; nearest metal In at 3.04 Å", "moved_from_there_Å": 0.5, "s_electrons_gained_in_r²SCAN": 0.07, "initial-state_shift_in_r²SCAN_eV": 0.68, "of_which_the_change_from_the_perfect_film_eV": 0.5, "shift_with_the_hole_eV": {"r²SCAN": 0.11, "LAK": 0.07, "HSE06": 0.13}}], "other_atoms_within_4_Å": {"columns": "the atom (and its neighbours), its distance from the defect in Å, its initial-state shift in r²SCAN, and the change in that from the perfect film, in eV", "rows": ["O 117 (In3Ga, was In2Ga) 1.89 0.07 -0.01", "In 2 (6 O) 2.31 0.48 0.18", "O 121 (InGa2) 2.47 -0.34 0.00", "O 160 (In2GaZn) 2.71 0.49 -0.02", "Ga 52 (4 O) 2.91 -0.07 -0.04", "O 132 (In3Zn) 3.00 -0.09 -0.04", "O 75 (In2Ga2) 3.02 0.43 -0.17", "O 135 (In3) 3.07 -0.61 -0.43", "O 109 (In2Zn) 3.11 -0.57 -0.23", "O 155 (In4) 3.30 0.75 0.04", "O 120 (InGaZn) 3.38 0.02 0.00", "In 6 (5 O) 3.43 0.63 0.32", "Zn 61 (4 O) 3.46 0.36 0.04", "O 107 (In4) 3.55 0.43 0.02", "In 38 (6 O) 3.69 -0.43 -0.11", "O 100 (In3Zn2, was In3Zn) 3.70 -0.29 -0.24", "In 3 (6 O, was 5 O) 3.71 -0.10 -0.26", "O 79 (InGaZn2) 3.91 0.28 0.07", "O 146 (In3Zn) 3.96 0.23 0.08"]}, "initial-state_shifts_in_r²SCAN_of_the_cell's_97_O": {"mean_change_from_the_perfect_film_of_the_14_within_4_Å_eV": -0.02, "greatest_eV": {"here": 0.75, "at_the_same_sites_in_the_perfect_film": 0.7}, "number_over_+0.8_eV": {"here": 0, "at_the_same_sites_in_the_perfect_film": 0}}, "rough_addition_to_the_shifts_beside_the_defect_if_it_were_alone,_with_no_background_or_free_carriers,_as_a_point_charge_in_the_film's_calculated_static_permittivity_eV": -0.19, "mean_seconds_for_one_hole_on_16_vCPUs,_with_the_last_two_starting_from_r²SCAN's_orbitals": {"the start in PBEsol": 191, "r²SCAN": 328, "LAK": 436, "HSE06": 2094}, "run_times": ["r²SCAN ground state, with core levels and field gradients, in VASP, 2 runs (168 atoms): 625 to 1,028 s each on 16 vCPUs (AMD EPYC, Intel Xeon).", "single points with a core hole in r²SCAN, then LAK, then HSE06, in VASP, 4 runs (168 atoms): 2,578 to 3,998 s each on 16 vCPUs (AMD EPYC).", "LAK ground state, with core levels and field gradients, in VASP (168 atoms): 1,973 s on 16 vCPUs (Intel Xeon).", "HSE06 ground state, with core levels and field gradients, in VASP (168 atoms): 3,423 s on 16 vCPUs (AMD EPYC)."]}